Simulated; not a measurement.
{"formula": "Ca2Ti3O8", "space_group": "C2/m", "property": "point defect", "of": {"defect": "O vacancy", "site": ["O", "4i", 0.3965, 0, 0.548]}, "method": {"name": "DD-RSH-CAM supercell at one k-point, with the atoms held where r²SCAN left them after a search in PBEsol, and corrected for its size", "program": "VASP 6.6.1, with our DFT code for the band gap and the permittivities, and pydefect 0.10.1 for the correction", "known_error": "Seven anion vacancies' levels were 0.2 eV from measured ones on average."}, "notes": ["The remaining notes are on the crystal's structure and ground state.", "In a wide-gap oxide of Ti, V, Nb, Ta, Mo or W, the gap in r²SCAN is typically 0 to 15% below the measured edge of absorption, by our tests."], "caution": "Some of these results are doubtful; see the notes after them.", "values": {"host_band_gap_eV": 5.85, "stable_charges": null, "transition_levels": [{"charges": "+2/+1", "above_valence_band_eV": null, "below_conduction_band_eV": null}, {"charges": "+1/0", "above_valence_band_eV": null, "below_conduction_band_eV": null}]}, "structure": {"cell": {"a": 11.134, "b": 6.07, "c": 5.05, "beta": 110.51}, "sites": [["Ca", "4i", 0.2747, 0, 0.8382], ["Ti", "2a", 0, 0, 0], ["Ti", "4h", 0, 0.2662, 0.5], ["O", "4i", 0.0994, 0, 0.4054], ["O", "4i", 0.3965, 0, 0.548], ["O", "8j", 0.1037, 0.2201, 0.8933]], "relaxed_in": "r²SCAN", "starting_structure": "a calculated one from the Materials Project"}, "ground_state": {"method": "r²SCAN", "program": "our DFT code", "energy_above_hull_meV_per_atom": 9, "magnetic_order": "none"}, "notes_on_the_results": {"notes": ["Charges from +2 to 0 were calculated, in a supercell of 78 atoms whose images lie 10.1 Å apart. There, at one mean-value k-point, away from Γ, VASP relaxed seven defect structures with PBEsol, and then, with r²SCAN, the best at each charge that the defect held. A relaxation stops, often at its first step in the second functional, once it is predicted to gain under 4 meV more in the first or 8 meV in the second, and that gain is counted. One that runs out of steps may have up to 50 meV left. The size correction (after Kumagai and Oba) uses a static permittivity of 11 to 65 by axis. Of three sites it is on the one that is lowest at a charge of +2, by 0.14 and 0.20 eV in PBEsol. Its other charges were started only there, and on another site its levels may differ.", "VASP then ran DD-RSH-CAM on two of the defect's structures and on the perfect cell, with the atoms held. Those are the states that were stable in r²SCAN or might become so, and the hybrid hasn't tested any other charge. The valence-band top is the perfect cell's highest level, moved by r²SCAN's step from its k-point to the true top, and the gap of 5.9 eV is DD-RSH-CAM's by our DFT code. DD-RSH-CAM's share of exact exchange falls from 100% at short range to 22% at long range, which is the inverse of the crystal's electronic permittivity, and is half way between at 0.3 Å. Where a band edge is made of d levels whose shell isn't full, DD-RSH-CAM's gap can be far too wide: by 1 to 3 eV in the monoxides from MnO to NiO (Liu et al., 2020, J. Phys.: Condens. Matter 32, 015502). In our tests it is 0.7 eV too wide in TiO₂, whose shell is empty, and in LiCoO₂, whose cobalt has no moment, it is 6.5 eV where HSE06 gives 4.2.", "The study in r²SCAN has these doubts. A separate search, for the crystal's doping limits, found this defect lower, with a formation energy at the valence-band top of −6.41 eV at a charge of +3, though perhaps on another site. So a stable charge or a level may be missing or wrong here. An electron traps itself beside it by 0.65 eV, and in the perfect crystal by 0.53 eV, so the defect hardly binds it, and the energy and levels at a charge of +1 aren't counted. The hybrid ran only on its structures, so a level beside a charge of +1 isn't settled here either.", "As the Fermi level rises through the gap, the defect's charge seems to go from +2 to +1, then 0. (+2/+1) isn't settled, and came out 4.76 eV above the valence-band top and 1.09 eV below the conduction-band bottom. (+1/0) isn't settled: at a charge of 0, a further electron may well be held like the one before it, but this method can't show by how much. It isn't known whether the defect can turn negative.", "Counting from the valence-band top, the study from r²SCAN's energies, in HSE06's gap of 4.4 eV, has (+2/+1) at 3.77 eV; (+1/0) not settled. That puts (+2/+1) 0.65 eV below HSE06's conduction-band bottom. That study's energy at a charge of +1 isn't plain r²SCAN's, whose self-interaction tends to spread a carrier. The trapped electron's energy is taken from its orbital, as calculated in the same structure without that carrier. Not all of that study's levels are settled.", "At a charge of +2, its 2 nearest Ti (at first 1.90 Å away) move about 0.35 Å outwards. At a charge of +1, with one unpaired electron and 79% of the atoms' spin on one Ti, its 2 nearest Ti (at first 1.90 Å away) move about 0.35 Å outwards.", "At a charge of +1, DD-RSH-CAM leaves a force of 1.1 eV/Å, net of any in the perfect cell, on an atom, so that state might gain up to some tenths of an eV by relaxing. With self-interaction taken out, the study in r²SCAN traps an electron 0.65 eV from the conduction-band bottom, at a charge of +1. Methods can differ by half an eV or more on such a carrier, even on one structure."]}, "run_times": {"this_property": ["Our DFT code, r²SCAN DFPT permittivity and Born charges with their ground state (13 atoms, 60 k-points, further k-points of its own for the field's response): 29 s on 4 vCPUs (Intel Xeon Platinum 8375C).", "Our DFT code, RPA@r²SCAN dielectric matrix at one q-point with its ground state (13 atoms, 4 k-points, 667 empty bands, 150 eV screening cutoff): 12 s on 16 vCPUs (Intel Xeon).", "Our DFT code, DD-RSH-CAM single point (13 atoms, 32 k-points): 19 s on 16 vCPUs (AMD EPYC).", "Our DFT code, DD-RSH-CAM's screened stand-in single point with band energies (13 atoms, 32 k-points, bands at 7 k-points): 75 s on 16 vCPUs (AMD EPYC).", "Our DFT code, r²SCAN single point (13 atoms, 60 k-points): 7 s on 4 vCPUs (Intel Xeon 6975P-C).", "Our DFT code, HSE06 single point with band energies (13 atoms, 32 k-points, bands at 7 k-points): 51 s on 16 vCPUs (AMD EPYC).", "Our DFT code, r²SCAN single point with band energies (13 atoms, 135 k-points, bands at 4 k-points): 11 s on 4 vCPUs (AMD EPYC).", "Our DFT code, r²SCAN DFPT Γ-point phonons, permittivity and Born charges with their ground state (13 atoms, 60 k-points, further k-points of its own for the field's response): 38 s on 4 vCPUs (AMD EPYC 9R45).", "pydefect, finite-size charge corrections, 11 runs: 2 to 6 s each on 4 vCPUs, summing to 33 s.", "Its runs, timed or not, include those on the perfect crystal, and the semilocal search for the defect's structures."]}}